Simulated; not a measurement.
{"formula": "WSe2", "space_group": "P6_3/mmc", "property": "point defect", "of": {"defect": "Mg on W's site"}, "method": {"name": "HSE06 supercell at one k-point, with the atoms relaxed from where r²SCAN+rVV10 left them after a search in PBEsol, and corrected for its size, with r²SCAN+rVV10's changes of energy in a larger supercell of 114 atoms", "program": "VASP 6.6.1, with our DFT code for the band gap and the permittivities, and pydefect 0.10.1 for the correction", "known_error": "This sort of defect wasn't checked systematically, but donors' levels deeper than 0.1 eV were 0.3 eV from measured ones on average, and anion vacancies' 0.5 eV; those tests had no larger supercell and no relaxation in the hybrid. This method failed a later check on impurities of many sorts, though it would have passed without the cases in Ge. It missed 11 of 52 measured levels, and we allowed at most a fifth. With each missed one put at a band edge, it was off by 17% of the gap on average, and a guess of mid-gap by 24%. That leaves out 54 more, which it hadn't settled or hadn't been run for. Of the 33 in hosts other than Ge it missed 2, and was off by 9%, against that guess's 24%."}, "notes": ["Charges from +2 to −2 were calculated, in a supercell of 54 atoms whose images lie 9.9 Å apart. There, at one mean-value k-point, away from Γ, VASP relaxed 21 defect structures with PBEsol, and then, with r²SCAN+rVV10, the best at each charge that the defect held. A relaxation stops, often at its first step in the second functional, once it is predicted to gain under 4 meV more in the first or 8 meV in the second, and that gain is counted. One that runs out of steps may have up to 50 meV left. The size correction (after Kumagai and Oba) uses a static permittivity of 6.4 to 14.6 by axis.", "The remaining notes are on the crystal's structure and ground state.", "The gap in r²SCAN+rVV10 is typically 20 to 30% too narrow, by our tests."], "caution": "Some of these results are doubtful; see the notes after them.", "structure": {"cell": {"a": 3.3, "c": 13.149}, "sites": [["W", "2c", "1/3", "2/3", 0.25], ["Se", "4f", "1/3", "2/3", 0.6233]], "relaxed_in": "r²SCAN+rVV10", "starting_structure": "a measured one from the Crystallography Open Database"}, "values": {"host_band_gap_eV": 1.52, "stable_charges": [0, -1, -2], "further_charges_may_be_stable": true, "transition_levels": [{"charges": "0/-1", "above_valence_band_eV": 0.34, "below_conduction_band_eV": 1.18}, {"charges": "-1/-2", "above_valence_band_eV": 1.17, "below_conduction_band_eV": 0.35}], "capture_of_a_carrier": {"charge_before": -2, "captures": "hole", "zero_phonon_line_eV": 1.17, "relaxation_energy_eV": 0.03, "mean_phonon_energy_meV": null, "huang_rhys_factor": null, "classical_barrier_to_nonradiative_capture_eV": null, "emission_peak_if_radiative_eV": 1.14, "emission_width_at_300_K_eV": 0.1}}, "ground_state": {"method": "r²SCAN+rVV10", "program": "our DFT code", "energy_above_hull_meV_per_atom": 0, "magnetic_order": "none"}, "notes_on_the_results": {"notes": ["VASP then relaxed the perfect cell and five of the defect's structures in HSE06, on the same lattice but without dispersion forces. The perfect cell's atoms moved by up to 0.02 Å, which gained 0.13 eV, and the defect's structures were given the same moves beforehand. The valence-band top is the perfect cell's highest level, moved by r²SCAN's step from its k-point to the true top. The gap of 1.52 eV is HSE06's by our DFT code on r²SCAN's structure, plus the 0.02 eV by which relaxing widened it at the cell's k-point. These values leave out spin–orbit coupling, which narrows the ground state's gap by 0.08 eV.", "With r²SCAN+rVV10, VASP also relaxed the states that are stable or nearly so in a larger supercell, of 114 atoms whose images lie 14.4 Å apart, and corrected them likewise. That changed their energies by +0.01 eV at +1, +0.02 eV at 0, −0.11 eV at −1 and −0.08 eV at −2. HSE06 wasn't run in that cell, and its energies at those charges are given the same changes. A still larger cell might move a level by up to as much again, either way.", "As the Fermi level rises through the gap, the defect's charge goes from 0 to −1, then −2. (0/−1) lies 0.34 eV above the valence-band top and 1.18 eV below the conduction-band bottom. (−1/−2) lies 1.17 eV above the valence-band top and 0.35 eV below the conduction-band bottom. No positive state was found to be stable in the gap (though the crossing (+1/0) lies only 0.12 eV inside the valence band).", "Counting from the valence-band top, the study from r²SCAN+rVV10's energies, in HSE06's gap of 1.50 eV on r²SCAN's structure, has (0/−1) at 0.35 eV; (−1/−2) at 1.07 eV.", "At a charge of −2, with two unpaired electrons and 74% of the atoms' spin on four W, it has 6 Se at 2.59 Å, where W had 6 Se at 2.52 Å. At a charge of −1, with one unpaired electron and 91% of the atoms' spin on six W, it has 6 Se at 2.60 Å, where W had 6 Se at 2.52 Å. At a charge of 0, it has 6 Se at 2.59 to 2.62 Å, where W had 6 Se at 2.52 Å.", "In HSE06 some of the charge is in a band at a charge of +2, so that state is left out.", "The defect's own relaxation in HSE06 gained 0.01 eV at +1, 0.01 eV at 0, 0.00 eV at −1 and 0.00 eV at −2.", "At a charge of −2 the defect can capture a hole from the valence-band top, which frees 1.17 eV. The atoms then move, by 1.3 amu^½ Å in mass-weighted distance, and give 0.03 eV to phonons, so the emission peaks at 1.14 eV. They relax too little within the cell for the phonons' energy to be told from noise, but by a classical estimate the band is 0.10 eV wide at half its height at 300 K. As it came, that energy is 21 meV, for a Huang–Rhys factor of 1.6, which is only for information. The two states' parabolas cross 9.8 eV up, which is the classical barrier to capture without light. Any error in HSE06's gap passes into these energies. With so little relaxation the barrier can't be told from noise either. In our one test, HSE06 put the emission of C in GaN 0.6 eV too low.", "No charge more negative than −2 was calculated, though it may reach one, so a level may be missing. This Mg has four valence electrons fewer than the W that it replaces, so the defect could take electrons as far as a charge of −4, and may well have further acceptor levels. Each charge's spin was chosen at a k-point that splits degenerate levels, and in PBEsol unless another came close there, so a higher one may be the true one. This Mg has no valence electron left to give once the defect's charge is −2, so at 0 the further holes are on the host's atoms. Only the nearest neighbours are listed, so longer bonds may be left out.", "In r²SCAN another spin lay about as low at a charge of 0, −1 and −2. The hybrid wasn't run with that spin, so such a charge may be more stable than it seems here.", "The functionals r²SCAN+rVV10, HSE06 and DD-RSH-CAM agree that this defect can turn negative (an acceptor level), and that it is stable at a charge of 0, −1 and −2. A level counts here however deep it is, and needn't dope the crystal. Further charges may be stable in each. Of the levels that can be compared, (−1/−2) differs most: r²SCAN+rVV10, HSE06 and DD-RSH-CAM put it 71%, 77% and 78% of the way up their gaps, and differ by 7% of the gap. These results aren't independent: each hybrid starts from r²SCAN+rVV10's structures and spins and tries no other charge, and r²SCAN+rVV10 takes HSE06's band edges.", "Across a series of dopants on W's site in this crystal, r²SCAN+rVV10, HSE06 and DD-RSH-CAM mostly agree on the trend of the levels that all three give as values. Among 15 dopants, 109 pairs of those levels have the same charges and lie at least 5% of the gap apart in some functional, and all three put 108 of these pairs in the same order. That leaves out any level that one of them doesn't settle, on which they may agree less. On whether a dopant can turn positive, negative, both or neither anywhere in the gap, they agree for 13 of the 15 whose stable charges all three give."]}, "run_times": {"this_property": ["Our DFT code, r²SCAN single point, 2 runs (6 atoms): 4 s (363 k-points) and 6 s (98 k-points) on 4 vCPUs.", "Our DFT code, r²SCAN single point with band energies, 3 runs (6 atoms): from 4 s (98 k-points, bands at 27 k-points) to 15 s (243 k-points, bands at 4 k-points) on 4 vCPUs, summing to 28 s.", "Our DFT code, HSE06 single point with band energies (6 atoms, 128 k-points, bands at 3 k-points): 21 s on 16 vCPUs (AMD EPYC).", "Our DFT code, r²SCAN DFPT Γ-point phonons, permittivity and Born charges with their ground state (6 atoms, 128 k-points, further k-points of its own for the field's response): 44 s on 4 vCPUs (AMD EPYC 9R45).", "pydefect, finite-size charge corrections, 31 runs: 2 to 3 s each on 4 vCPUs (AMD EPYC), summing to 74 s.", "Its runs, timed or not, include those on the perfect crystal, and the semilocal search for the defect's structures."]}}